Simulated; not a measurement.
{"title": "A matched pair for the selective deposition of Mo: MoCl₅, with SiMe₃(NMe₂) as the inhibitor, on Cl-covered Cu and on SiO₂", "precursor": "MoCl₅ [molybdenum pentachloride]", "inhibitor": "SiMe₃(NMe₂) [(dimethylamino)trimethylsilane]", "co-reactant": "H₂ [hydrogen]", "series": ["Selective deposition: MoCl₅ [molybdenum pentachloride], after SiMe₃(NMe₂) [(dimethylamino)trimethylsilane], on two surfaces. The first is each member in turn, and the second is amorphous SiO₂ with 4.1 OH per nm²"], "method": "Plane-wave PAW DFT, on periodic slabs. Learned potentials quenched any glass and proposed the poses and paths, and r²SCAN+rVV10 refined the lowest, so it gives the structures, bond lengths and charges. The other functionals' energies are single points on those structures, with hybrids only where the slab has a gap. A lower pose or path may exist, and only a few sorts of first reaction were searched. On a layer those were up to three sorts at what is left of the surface, and one attack on the inhibitor.", "known_errors": "Such calculations failed our test of whether they predict a measured selectivity. A kinetic rule, which we fixed beforehand, turned their energies into a call of growth on one surface, on the other, or with no selectivity. It was right for 22 of 50 published cases (44%), where always saying “no selectivity” is right for 25. Of the 25 selective cases it got 6 and had 3 backwards, and it called 9 of the other 25 selective. Where all the functionals agreed it was right for 19 of 38. On 24 further cases it got 11, as does that same guess. This tests the slabs, the energies and that rule together, and says nothing of any one energy's accuracy. The simpler comparisons of rates that are given here weren't tested themselves, and neither they nor the methods' agreement should be read as a forecast of whether or where a film grows. Each surface is one small, ideal patch, which is taken to stay as it is. A rate is that of the most reactive site that was found, however scarce, so a face with few such sites can seem as reactive as one with many. Steps, grain boundaries, dirt, later reactions, the precursor's decomposition in the gas and the growth of nuclei are left out, so a ratio of first steps' rates isn't a film's selectivity. This method's transition states missed our check against measurements: r²SCAN+rVV10 put 18 of 19, mostly of small molecules on silicon and metals, lower against the gas than experiments do, and was off by 0.38 eV on average (76% of their mean size, or 3.7 decades in a rate at 250 °C), and rev-vdW-DF2 by 0.30 eV (59%). A second check judged r²SCAN+rVV10's mean errors by pass marks that we fixed beforehand. Its measurements are mostly of small molecules, and its desorptions mostly of weakly bound ones, near 200 K. The 55 free-energy barriers to desorption from metals were 22% off, mostly too high, which passes, but is no better than guessing one value for all (rev-vdW-DF2 was 30% off, mostly too low, and misses). Without Au and Ag r²SCAN+rVV10's error is 32%, which would miss. The 31 on bare oxides and graphite were 18% off, which passes (rev-vdW-DF2 was 29% off, and misses). The 20 prefactors of desorption were 1.5 decades off, mostly too high, which only just passes, but is no better than guessing one value for all. The 16 free-energy barriers to a first reaction on metals were 26% off, mostly too low, which misses (rev-vdW-DF2 was 26% off, mostly too low, and misses). The 14 free-energy barriers to a layer's decomposition on metals were 51% off, mostly too high, which misses, and is no better than guessing one value for all (rev-vdW-DF2 was 50% off, and misses). The worst was four times too high, in a perfect layer that left its fragments no free site, and 3 more layers gave no value. The 10 chances that a precursor reacts at a collision were 4.2 decades off, too high in 8, which misses, and is no better than guessing one value for all (rev-vdW-DF2 was 4.0 decades off, too high in 8, and misses). About half of those references are our estimates from the dose that saturates a face, whereas the calculation is for its best site. The 12 chances that H₂ or CH₄ reacts at a collision with a metal were 1.6 decades off, too high in 12, which passes (rev-vdW-DF2 was 1.0 decades off, too high in 10, and passes). The 43 full layers' densities were 27% off, which misses. On metals the outcome was right for 42 of 43 molecules that react on heating, and 18 of 27 that leave whole, which misses. Another 5 of its slowest cases hadn't ended. No rate was checked for a precursor of Mo, Ru or Hf, on a native oxide, or for any precursor on a layer. The SiO₂ slab isn't in its lowest form. The values here count from the slab as it was prepared, unless they say otherwise.", "definitions": "Energies are electronic ones, in eV, with no zero-point term. A binding energy, a top and a reaction energy count from the surface and the molecule apart, and are negative where they lie lower. A reaction's top is its highest saddle, or what stands in for one, and its products may lie higher still. Its barrier is that top above the whole molecule's bound state, as it's given. No barrier was searched between that state and the gas or a path's start, so the desorption barrier is taken as the binding's size. A reaction's values are those of the site where its path was followed, and its product may lie lower at another. A table of the fastest reaction's rates takes each method's own fastest at each temperature. But on a layer each reaction's way in from the gas was followed too, and gives the top where it's the harder step. A layer's loss counts from the intact layer, with any co-reactant apart. It's that of one of the better-held molecules, so a weaker one may go sooner, and the last ones later. A method that has no value for it is given r²SCAN+rVV10's in the fates. Those and the uptakes are a freshly dosed layer's, before any co-reactant. A star marks what is bound to the surface, and ·H a molecule or ligand that has taken up a hydrogen.", "rates": {"about": "Rates are by transition-state theory, from each named method's energies on r²SCAN+rVV10's structures, with a value for each temperature. The spread is the range of the methods' logarithms. rev-vdW-DF2 and optB88-vdW are close kin, so their agreement shows little. Gases are ideal, with their translation, rigid rotation, symmetry number and spin. Calculated vibrations are r²SCAN+rVV10's harmonic ones, of the whole molecule and of the surface's light atoms that it engages. A small imaginary one counts as real, and any under 50 cm⁻¹ is raised to that. Vibrations from the clean face are r²SCAN+rVV10's harmonic ones for the same sort of state without the inhibitor, so they leave out any entropy that crowding takes. Estimated vibrations come from a rule of ours, which turns a gas's rigid motions into soft vibrations and is fitted to calculated ones, so their prefactors are only typical ones. On 919 calculated states, most of them outside that fit, it misses the free energy's thermal part by 12% on average (about 13-fold in a rate at 280 °C), and by far more with bulky ligands, so it's shifted to match a like calculated state where there is one. Every site is taken to cover 0.2 nm², to match the calculated one, to ignore its neighbours and to trap each molecule that strikes it while it's empty. Desorption follows from that by detailed balance. “At once” marks a constant over kT/h, about 10¹³ s⁻¹, where this theory fails and no spread is given. A reaction's rate is how fast an unreacted site is converted for good, if that were its only reaction. A product can fall back until its by-product leaves, or until a further step uses it up, which is assumed to take a second. Only the time that a site spends unreacted is counted, so a rate can exceed that step's. A layer's group that leaves as a molecule counts as lost only once it's in the gas. An H atom that splits off an arriving molecule on a metal is assumed not to return. The rate includes the wait for a molecule, so it can't exceed the collisions, and methods that all reach that limit may still differ on the barrier. Tunnelling, other conformers and a weakly bound molecule's free gliding are left out, so the spread isn't the whole error. These are single steps on an ideal face, and not rates of growth.", "celsius": [250, 400, 550], "pressures_Pa": {"precursor": 10, "inhibitor": 100, "co-reactant": 100}}, "surfaces": {"Cl-covered Cu": {"is": "Cu(100), with half a layer of Cl in fourfold hollows (c(2×2))", "work_function_eV": {"r²SCAN+rVV10": 5.36}}, "SiO₂": {"is": "amorphous SiO₂ with 4.1 OH per nm²", "note": "This is one patch of 1.5 nm² of one glass, whose sites differ from each other and from other patches'. It has strained small rings, and hollows about 5 Å deep.", "slab's_band_edges_from_the_vacuum_eV": {"r²SCAN+rVV10": {"highest_filled": -8.15, "lowest_empty": -1.93}, "HSE06-D3(BJ)": {"highest_filled": -9.09, "lowest_empty": -1.75}}}}, "precursor_on_the_clean_surfaces": {"Cl-covered Cu": {"cell": "1.01 nm², 72 atoms before the gas, 4×4 k-points and 510 eV", "whole_molecule": {"held_by": "no bond or hydrogen bond, going by distances", "shortest_distances_Å": {"its Mo to the face's Cl": 3.18}, "its_most_stretched_bond": "Mo–Cl, by 3%", "bader_charge_of_the_bound_molecule_e": -0.2, "binding_energy_eV": {"r²SCAN+rVV10": -0.64, "rev-vdW-DF2": -0.5, "optB88-vdW": -0.69, "spread": "0.19 eV (30%)"}, "vibrations": "calculated", "desorption": {"log10_prefactor_per_second_at_400_C": 16.8, "log10_rate_constant_per_second": {"r²SCAN+rVV10": [12.0, 13.1, "at once"], "rev-vdW-DF2": ["at once", "at once", "at once"], "optB88-vdW": [11.5, 12.7, "at once"]}}}, "fastest_reaction_by_r²SCAN+rVV10_at_400_C": {"doubts": ["Some of these results are doubtful; see the notes after them."], "sort": "scission of its Mo–Cl bond", "lengths_at_its_top_Å": {"Mo–Cl, parting": 4.01}, "bader_charge_of_the_gas's_atoms_at_its_end_e": -0.66, "reaction_energy_eV": {"rev-vdW-DF2": 0.01, "optB88-vdW": -0.29}, "vibrations": "calculated", "log10_prefactor_per_second_at_400_C": 12.8, "notes_on_the_results": {"doubts": ["By r²SCAN+rVV10 at 400 °C its product mostly falls back, so its rate rests on the assumed further step, and would be higher if that is quicker.", "One of its bonds parts where no saddle was located, so its saddle is that of another stage."]}}, "log10_rate_of_the_fastest_reaction_per_site_per_second": {"r²SCAN+rVV10": [-12.9, -13.0, -13.0], "rev-vdW-DF2": [-14.5, -14.3, -14.1], "optB88-vdW": [-11.6, -12.0, -12.3], "spread": [2.9, 2.3, 1.8]}, "other_reactions": [{"r²SCAN+rVV10": {"reaction_energy_eV": -0.01}, "notes_on_the_results": {"doubts": ["At 400 °C its product mostly falls back."]}}]}, "SiO₂": {"cell": "1.45 nm², 101 atoms before the gas, 1×1 k-points and 540 eV", "whole_molecule": {"held_by": "1 bond between its Mo and the face's O and 1 hydrogen bond between its Cl and the face's H", "shortest_distances_Å": {"its Mo to the face's O": 2.28, "its Cl to the face's H": 2.11}, "bader_charge_of_the_bound_molecule_e": -0.04, "binding_energy_eV": {"r²SCAN+rVV10": -1.08, "rev-vdW-DF2": -0.9, "optB88-vdW": -1.18, "HSE06-D3(BJ)": -1.15, "spread": "0.28 eV (26%)"}, "vibrations": "calculated", "desorption": {"log10_prefactor_per_second_at_400_C": 17.6, "log10_rate_constant_per_second": {"r²SCAN+rVV10": [8.3, 10.4, 11.7], "rev-vdW-DF2": [10.0, 11.7, 12.8], "optB88-vdW": [7.4, 9.7, 11.1], "HSE06-D3(BJ)": [7.6, 9.9, 11.3], "spread": [2.6, 2.0, 1.7]}}}, "fastest_reaction_by_r²SCAN+rVV10_at_400_C": {"equation": "O–H* + MoCl₅ → O–MoCl₄* + HCl", "doubts": ["Some of these results are doubtful; see the notes after them."], "sort": "exchange of its Cl with the face's O–H", "lengths_at_its_top_Å": {"O–H, parting": 1.83, "H–Cl, forming": 1.31, "Mo–O, forming": 1.96}, "reaction_energy_with_the_by_product_in_the_gas_eV": {"r²SCAN+rVV10": -0.2, "rev-vdW-DF2": -0.15, "optB88-vdW": -0.4, "HSE06-D3(BJ)": -0.35, "spread": "0.25 eV (125%)"}, "the_same_with_the_product_settled_to_a_lower_form_which_the_rates_do_not_use_eV": {"r²SCAN+rVV10": -0.67, "rev-vdW-DF2": -0.5, "optB88-vdW": -0.65, "HSE06-D3(BJ)": -0.72, "spread": "0.22 eV (33%)"}, "desorption_barrier_of_the_by_product_eV": {"r²SCAN+rVV10": 0.34, "rev-vdW-DF2": 0.31, "optB88-vdW": 0.4, "HSE06-D3(BJ)": 0.37, "spread": "0.09 eV (26%)"}, "vibrations": "calculated", "log10_prefactor_per_second_at_400_C": 13.3, "notes_on_the_results": {"doubts": ["Another proposed path, which might be lower, came to nothing in DFT."]}}, "log10_rate_of_the_fastest_reaction_per_site_per_second": {"r²SCAN+rVV10": [3.1, 2.3, 1.8], "rev-vdW-DF2": [2.2, 1.6, 1.2], "optB88-vdW": [4.1, 3.7, 3.1], "HSE06-D3(BJ)": [3.8, 3.0, 2.4], "spread": [1.9, 2.1, 1.9]}, "other_reactions": [{"equation": "MoCl₅ → MoCl₄* + Cl*", "no_result": "DFT followed it, but its top, its product or its rate was unsound, so its values are left out. As calculated it wasn't clearly faster than those that are given, though it might be."}]}}, "inhibitor_on_the_clean_surfaces": {"Cl-covered Cu": {"cell": "1.01 nm², 72 atoms before the gas, 4×4 k-points and 510 eV", "whole_molecule": {"held_by": "no bond or hydrogen bond, going by distances", "shortest_distances_Å": {"its N to the face's Cl": 3.16}, "bader_charge_of_the_bound_molecule_e": 0.12, "binding_energy_eV": {"r²SCAN+rVV10": -0.58, "rev-vdW-DF2": -0.55, "optB88-vdW": -0.76, "spread": "0.21 eV (36%)"}, "vibrations": "calculated", "desorption": {"log10_rate_constant_per_second": {"r²SCAN+rVV10": [12.3, "at once", "at once"], "rev-vdW-DF2": [12.6, "at once", "at once"], "optB88-vdW": [10.6, 11.9, 12.8], "spread": [2.0, null, null]}}}, "fastest_reaction_by_r²SCAN+rVV10_at_400_C": {"equation": "SiMe₃(NMe₂) → C₅H₁₄NSi* + H*, by C–H scission, on the face's metal atoms", "doubts": ["Some of these results are doubtful; see the notes after them."], "sort": "scission of one of its C–H bonds on the face's metal atoms", "lengths_at_its_top_Å": {"C–H, parting": 1.81}, "bader_charge_of_the_gas's_atoms_at_its_end_e": 0.45, "barrier_eV": {"r²SCAN+rVV10": 1.56, "rev-vdW-DF2": 1.51, "optB88-vdW": 1.53, "spread": "0.05 eV (3%)"}, "top_eV": {"r²SCAN+rVV10": 0.98, "rev-vdW-DF2": 0.96, "optB88-vdW": 0.77, "spread": "0.21 eV (21%)"}, "reaction_energy_eV": {"r²SCAN+rVV10": 0.21, "rev-vdW-DF2": 0.23, "optB88-vdW": 0.05, "spread": "0.18 eV (86%)"}, "vibrations": "calculated", "log10_prefactor_per_second_at_400_C": 11.5, "notes_on_the_results": {"doubts": ["By r²SCAN+rVV10 at 400 °C its H could return within a second, so its rate holds only if that H is carried off."]}}, "log10_rate_of_the_fastest_reaction_per_site_per_second": {"r²SCAN+rVV10": [-9.6, -7.5, -6.1], "rev-vdW-DF2": [-9.4, -7.4, -6.0], "optB88-vdW": [-7.5, -5.9, -4.8], "spread": [2.1, 1.6, 1.3]}, "other_reactions": [{"equation": "SiMe₃(NMe₂) → C₅H₁₄NSi* + H*, by C–H scission, with the H going to the face's Cl", "doubts": ["Some of these results are doubtful; see the notes after them."], "r²SCAN+rVV10": {"top_eV": 1.62, "reaction_energy_eV": 0.99}, "notes_on_the_results": {"doubts": ["At 400 °C its product mostly falls back.", "Its reaction energy is that of a lower form of the product, to which no way was calculated."]}}]}, "SiO₂": {"cell": "1.45 nm², 101 atoms before the gas, 1×1 k-points and 540 eV", "whole_molecule": {"held_by": "1 hydrogen bond between its N and the face's H", "shortest_distances_Å": {"its N to the face's H": 1.61}, "its_most_stretched_bond": "Si–N, by 3%", "bader_charge_of_the_bound_molecule_e": 0.12, "binding_energy_eV": {"r²SCAN+rVV10": -1.08, "rev-vdW-DF2": -1.06, "optB88-vdW": -1.3, "HSE06-D3(BJ)": -1.18, "ωB97M-V": -1.06, "spread": "0.24 eV (22%)"}, "vibrations": "calculated", "desorption": {"log10_prefactor_per_second_at_400_C": 18.2, "log10_rate_constant_per_second": {"r²SCAN+rVV10": [8.8, 10.9, 12.2], "rev-vdW-DF2": [9.0, 11.1, 12.4], "optB88-vdW": [6.7, 9.3, 10.9], "HSE06-D3(BJ)": [7.9, 10.2, 11.7], "ωB97M-V": [9.1, 11.1, 12.4], "spread": [2.4, 1.8, 1.5]}}}, "fastest_reaction_by_r²SCAN+rVV10_at_400_C": {"equation": "O–H* + SiMe₃(NMe₂) → O–SiMe₃* + HNMe₂", "doubts": ["Some of these results are doubtful; see the notes after them."], "sort": "exchange of its NMe₂ with the face's O–H", "lengths_at_its_top_Å": {"O–H, parting": 2.16, "H–N, forming": 1.02, "Si–O, forming": 1.93}, "barrier_eV": {"r²SCAN+rVV10": 0.45, "rev-vdW-DF2": 0.48, "optB88-vdW": 0.43, "HSE06-D3(BJ)": 0.54, "ωB97M-V": 0.38, "spread": "0.16 eV (36%)"}, "top_eV": {"r²SCAN+rVV10": -0.64, "rev-vdW-DF2": -0.59, "optB88-vdW": -0.87, "HSE06-D3(BJ)": -0.64, "ωB97M-V": -0.68, "spread": "0.28 eV (44%)"}, "reaction_energy_with_the_by_product_in_the_gas_eV": {"r²SCAN+rVV10": -0.99, "rev-vdW-DF2": -0.92, "optB88-vdW": -1.02, "HSE06-D3(BJ)": -1.01, "ωB97M-V": -1.0, "spread": "0.10 eV (10%)"}, "desorption_barrier_of_the_by_product_eV": {"r²SCAN+rVV10": 0.51, "rev-vdW-DF2": 0.47, "optB88-vdW": 0.66, "HSE06-D3(BJ)": 0.54, "ωB97M-V": 0.54, "spread": "0.19 eV (37%)"}, "vibrations": "calculated", "log10_prefactor_per_second_at_400_C": 12.1, "notes_on_the_results": {"doubts": ["An approximate top stands in for its transition state, so its rate is rough.", "Its top is a saddle that a separate search of ours found, and wasn't converged again here."]}}, "log10_rate_of_the_fastest_reaction_per_site_per_second": {"r²SCAN+rVV10": [3.3, 2.4, 1.7], "rev-vdW-DF2": [2.8, 2.0, 1.4], "optB88-vdW": [5.1, 4.1, 3.2], "HSE06-D3(BJ)": [3.3, 2.3, 1.7], "ωB97M-V": [3.7, 2.6, 2.0], "spread": [2.3, 2.1, 1.8]}}}, "inhibitor_layers": {"Cl-covered Cu": {"no_layer": "No layer was built, since by r²SCAN+rVV10 the whole molecule leaves within a second even at 100 °C, and no reaction that was found would leave a lasting product within an hour at 1 kPa and up to 400 °C."}, "SiO₂": {"form": "a layer of SiC₃H₉ from SiMe₃(NMe₂), held by Si–O bonds, in place of some of the face's H (SiMe₃(NMe₂) + H* → SiC₃H₉* + C₂H₇N)", "molecules_in_the_cell": 4, "molecules_per_nm2": 2.8, "height_Å": 3.1, "bonds_to_the_face": {"Si–O": {"for_each_molecule": 1.0, "mean_Å": 1.67}}, "share_of_the_face_hidden_from_above": 0.79, "widest_opening_from_above_Å": 3.2, "widest_opening_with_one_missing_Å": 5.1, "face's_protons_left_in_the_cell": {"O–H": 2}, "energy_of_adding_the_first_eV": {"r²SCAN+rVV10": -1.06, "rev-vdW-DF2": -0.97, "optB88-vdW": -1.11, "HSE06-D3(BJ)": -1.12, "ωB97M-V": -1.06, "spread": "0.15 eV (14%)"}, "loss_by_heat": {"equation": "C₃H₉OSi* + H* → C₃H₁₀OSi", "doubts": ["Some of these results are doubtful; see the notes after them."], "top_eV": {"r²SCAN+rVV10": 1.49, "rev-vdW-DF2": 1.39, "optB88-vdW": 1.46, "HSE06-D3(BJ)": 1.59, "ωB97M-V": 1.52, "spread": "0.20 eV (13%)"}, "reaction_energy_with_the_by_product_in_the_gas_eV": {"r²SCAN+rVV10": 2.16, "rev-vdW-DF2": 1.95, "optB88-vdW": 2.21, "HSE06-D3(BJ)": 2.31, "ωB97M-V": 2.17, "spread": "0.36 eV (17%)"}, "vibrations": "calculated and estimated", "log10_rate_per_molecule_per_second": {"r²SCAN+rVV10": [-1.4, 2.0, 4.1], "rev-vdW-DF2": [-0.4, 2.7, 4.7], "optB88-vdW": [-1.5, 2.2, 4.3], "HSE06-D3(BJ)": [-2.5, 1.3, 3.5], "ωB97M-V": [-1.7, 1.8, 3.9], "spread": [2.1, 1.4, 1.2]}, "notes_on_the_results": {"doubts": ["Its top has no imaginary vibration among the atoms that were moved, so it's very flat, or needs more of the face to move.", "A path with a saddle 0.28 eV lower was passed over, for its poorer product or its other stages.", "The step C₃H₉OSi* + H* → C₃H₁₀OSi uses up a cell's 2 remaining acidic H, so by itself it can take at most 2 of its 4 molecules, and only thins the layer.", "The layer is crowded, in that its weakest molecule gains 0.4 eV less than a lone one in r²SCAN+rVV10. Any one molecule's loss can relieve that, so a fast loss may only thin the layer."]}}, "loss_by_H₂": {"equation": "C₃H₉Si* + H₂ → C₃H₁₀Si + H*", "doubts": ["Some of these results are doubtful; see the notes after them."], "top_eV": {"r²SCAN+rVV10": 2.46, "rev-vdW-DF2": 2.38, "optB88-vdW": 2.44, "HSE06-D3(BJ)": 2.45, "ωB97M-V": 2.59, "spread": "0.21 eV (9%)"}, "reaction_energy_with_the_by_product_in_the_gas_eV": {"rev-vdW-DF2": 1.13, "optB88-vdW": 1.4, "HSE06-D3(BJ)": 1.21, "ωB97M-V": 1.29}, "vibrations": "calculated", "log10_rate_per_molecule_per_second": {"rev-vdW-DF2": [-19.4, -14.2, -10.9], "optB88-vdW": [-20.0, -14.7, -11.3], "HSE06-D3(BJ)": [-14.7, -11.3], "ωB97M-V": [-21.4, -15.8, -12.2]}, "notes_on_the_results": {"doubts": ["The layer is crowded, in that its weakest molecule gains 0.4 eV less than a lone one in r²SCAN+rVV10. Any one molecule's loss can relieve that, so a fast loss may only thin the layer."]}}}}, "precursor_on_a_full_layer": {"SiO₂": {"note": "These take the layer as given, though r²SCAN+rVV10 doesn't show it to stay at 400 or 550 °C.", "cell": "1.45 nm², with 149 atoms in the slab and its layer, 1×1 k-points and a cutoff of 540 eV", "not_searched": ["The clean face's reaction MoCl₅ → MoCl₄* + Cl* wasn't searched here."], "whole_molecule": {"held_by": "no bond or hydrogen bond, going by distances", "shortest_distances_Å": {"its Cl to an inhibitor's H": 2.87}, "height_of_its_Mo_above_the_undisturbed_layer's_highest_heavy_atom_Å": 1.3, "bader_charge_of_the_bound_molecule_e": -0.01, "binding_energy_eV": {"r²SCAN+rVV10": -0.56, "rev-vdW-DF2": -0.51, "optB88-vdW": -0.76, "HSE06-D3(BJ)": -0.73, "spread": "0.25 eV (45%)"}, "vibrations": "estimated", "desorption": {"log10_rate_constant_per_second": {"r²SCAN+rVV10": [12.5, "at once", "at once"], "rev-vdW-DF2": [13.0, "at once", "at once"], "optB88-vdW": [10.6, 12.0, 12.8], "HSE06-D3(BJ)": [10.9, 12.2, 12.9], "spread": [2.4, null, null]}}}, "fastest_reaction_by_r²SCAN+rVV10_at_400_C": {"equation": "O–[C₃H₉Si]* + MoCl₅ → O–MoCl₄* + [C₃H₉Si]Cl, where the inhibitor's group is in square brackets", "sort": "an attack across the Si–O bond that anchors the inhibitor", "lengths_at_its_top_Å": {"Si–O, parting": 2.84, "Si–Cl, forming": 3.61, "Mo–O, forming": 1.97}, "barrier_eV": {"r²SCAN+rVV10": 1.67, "rev-vdW-DF2": 1.73, "optB88-vdW": 1.61, "HSE06-D3(BJ)": 1.74, "spread": "0.13 eV (8%)"}, "top_eV": {"r²SCAN+rVV10": 1.11, "rev-vdW-DF2": 1.22, "optB88-vdW": 0.86, "HSE06-D3(BJ)": 1.01, "spread": "0.36 eV (32%)"}, "reaction_energy_with_the_by_product_in_the_gas_eV": {"r²SCAN+rVV10": 0.11, "rev-vdW-DF2": 0.23, "optB88-vdW": 0.24, "HSE06-D3(BJ)": 0.0, "spread": "0.24 eV (218%)"}, "desorption_barrier_of_the_by_product_eV": {"r²SCAN+rVV10": 0.28, "rev-vdW-DF2": 0.19, "optB88-vdW": 0.57, "HSE06-D3(BJ)": 0.31, "spread": "0.38 eV (136%)"}, "vibrations": "estimated", "log10_prefactor_per_second_at_400_C": 12.2}, "log10_rate_of_the_fastest_reaction_per_site_per_second": {"r²SCAN+rVV10": [-12.0, -9.5, -7.8], "rev-vdW-DF2": [-13.1, -10.3, -8.5], "optB88-vdW": [-9.6, -7.6, -6.3], "HSE06-D3(BJ)": [-11.1, -8.7, -7.2], "spread": [3.5, 2.7, 2.2]}, "other_reactions": [{"equation": "O–H* + MoCl₅ → O–MoCl₄* + HCl", "doubts": ["Some of these results are doubtful; see the notes after them."], "r²SCAN+rVV10": {"top_eV": 1.68, "reaction_energy_with_the_by_product_in_the_gas_eV": 0.57}, "notes_on_the_results": {"doubts": ["Its saddle wasn't followed down to the reactants and the products."]}}]}}, "precursor_on_a_layer_with_one_molecule_missing": {"SiO₂": {"note": "These take the layer as given, though r²SCAN+rVV10 doesn't show it to stay at 400 or 550 °C.", "cell": "1.45 nm², with 137 atoms in the slab and its layer, 1×1 k-points and a cutoff of 540 eV", "not_searched": ["The clean face's reaction MoCl₅ → MoCl₄* + Cl* wasn't searched here."], "whole_molecule": {"held_by": "no bond or hydrogen bond, going by distances", "shortest_distances_Å": {"its Cl to the face's Si": 3.53}, "height_of_its_Mo_above_the_undisturbed_layer's_highest_heavy_atom_Å": 0.4, "bader_charge_of_the_bound_molecule_e": 0.0, "binding_energy_eV": {"r²SCAN+rVV10": -0.66, "rev-vdW-DF2": -0.58, "optB88-vdW": -0.86, "HSE06-D3(BJ)": -0.81, "spread": "0.28 eV (42%)"}, "vibrations": "estimated", "desorption": {"log10_prefactor_per_second_at_400_C": 16.5, "log10_rate_constant_per_second": {"r²SCAN+rVV10": [11.6, 12.7, "at once"], "rev-vdW-DF2": [12.4, "at once", "at once"], "optB88-vdW": [9.6, 11.2, 12.2], "HSE06-D3(BJ)": [10.1, 11.6, 12.5], "spread": [2.8, null, null]}}}, "fastest_reaction_by_r²SCAN+rVV10_at_400_C": {"equation": "O–H* + MoCl₅ → O–MoCl₄* + HCl", "sort": "exchange of its Cl with the face's O–H", "lengths_at_its_top_Å": {"O–H, parting": 1.31, "H–Cl, forming": 1.47, "Mo–O, forming": 1.99}, "barrier_eV": {"r²SCAN+rVV10": 0.84, "rev-vdW-DF2": 0.98, "optB88-vdW": 0.98, "HSE06-D3(BJ)": 1.0, "spread": "0.16 eV (19%)"}, "top_eV": {"r²SCAN+rVV10": 0.18, "rev-vdW-DF2": 0.41, "optB88-vdW": 0.12, "HSE06-D3(BJ)": 0.19, "spread": "0.29 eV (161%)"}, "reaction_energy_with_the_by_product_in_the_gas_eV": {"r²SCAN+rVV10": 0.12, "rev-vdW-DF2": 0.32, "optB88-vdW": 0.11, "HSE06-D3(BJ)": 0.03, "spread": "0.29 eV (242%)"}, "vibrations": "calculated and from the clean face and estimated", "log10_prefactor_per_second_at_400_C": 12.1, "notes_on_the_results": {"doubts": ["In DFT its products didn't keep the equation's bonds while they lay together on the surface, so only their energy apart is given."]}}, "log10_rate_of_the_fastest_reaction_per_site_per_second": {"r²SCAN+rVV10": [-2.1, -1.8, -1.5], "rev-vdW-DF2": [-4.3, -3.5, -3.0], "optB88-vdW": [-1.5, -1.3, -1.2], "HSE06-D3(BJ)": [-2.2, -1.9, -1.6], "spread": [2.8, 2.2, 1.8]}, "other_reactions": [{"equation": "O–[C₃H₉Si]* + MoCl₅ → O–MoCl₄* + [C₃H₉Si]Cl, where the inhibitor's group is in square brackets", "doubts": ["Some of these results are doubtful; see the notes after them."], "r²SCAN+rVV10": {"top_eV": 1.19, "reaction_energy_with_the_by_product_in_the_gas_eV": -0.05}, "notes_on_the_results": {"doubts": ["Its saddle wasn't followed down to the reactants and the products."]}}]}}, "comparison": {"about": "These are calculated steps on ideal slabs, and no forecast of whether or where a film grows, even where the methods agree. A rule that we built on such steps called 22 of 50 published cases of selective deposition rightly (44%), where always saying “no selectivity” gets 25. What follows comes from the same states as the rates above. The precursor's uptake is how often an empty site gains it for at least a second. Where the bound molecule stays that long, every collision is assumed to count, less any that a calculated saddle before that state turns back. Otherwise it's the collisions times the chance of its likeliest reaction that leaves its central atom there. It has a range where a product can fall back or carry that atom off, or where the whole molecule, if it ignored its neighbours, would fill most sites but leaves within a second, as the further step that uses that state up takes a second or no time. Where r²SCAN+rVV10 has a by-product leave within that second, its calculated exit is the further step, and gives no range. By our own criterion the inhibitor stays where a lone molecule takes the layer's form within 100 s at 100 Pa, and then can't return to the gas within a second. A form that loses an H to a metal, or an acidic one to a bare metallic nitride's N or a metal's adsorbed O (whose hop to the metal is assumed), stays instead unless it's over 0.2 eV uphill in free energy, with that H adsorbed or gone as H₂ at 0.1 Pa, and always where we lack the H's energy. The layer is then taken to be complete, unless heat removes one of its molecules, or takes one over the top of a scission on a metal (other than a β hydrogen's), within a second, which may only thin it, and the precursor then has no rate. Nor has it where a form that wouldn't last crosses such a top, or loses one of two fragments other than H, sooner than it returns to the gas. Otherwise, where no form stays the surface is taken to be clean, though a few molecules may still break there, and where only another form does, whose layer wasn't calculated, the precursor has no rate. A layer is full by our own cut-off on what a further molecule gains, and a missing molecule's site is as it was before the inhibitor came. Further bonds, cross-links and reactions of a molecule's leftover ligands are left out, and only a few sorts of loss were searched. A form that has given off a by-product is assumed not to return, though on a hydroxylated oxide it might, by taking a neighbouring OH's proton.", "the_inhibitor's_fate": {"Cl-covered Cu": {"r²SCAN+rVV10": ["doesn't stay", "doesn't stay", "doesn't stay"], "rev-vdW-DF2": ["doesn't stay", "doesn't stay", "doesn't stay"], "optB88-vdW": ["doesn't stay", "doesn't stay", "doesn't stay"]}, "SiO₂": {"r²SCAN+rVV10": ["stays", "is thinned by heat", "is thinned by heat"], "rev-vdW-DF2": ["stays", "is thinned by heat", "is thinned by heat"], "optB88-vdW": ["stays", "is thinned by heat", "is thinned by heat"], "HSE06-D3(BJ)": ["stays", "is thinned by heat", "is thinned by heat"], "ωB97M-V": ["stays", "is thinned by heat", "is thinned by heat"]}}, "log10_of_the_precursor's_uptake_on_Cl-covered Cu_over_that_on_SiO₂": {"without the inhibitor": {"r²SCAN+rVV10": ["-16.0 to -4.2", "-15.3 to -3.2", "-14.9 to -2.5"], "rev-vdW-DF2": ["-16.7 to -4.5", "-15.8 to -3.4", "-15.3 to -2.8"], "optB88-vdW": ["-15.8 to -3.6", "-15.7 to -3.3", "-15.3 to -2.8"], "spread": [0.9, 0.5, 0.4]}}, "at_400_C": {"the inhibitor": "By r²SCAN+rVV10, on Cl-covered Cu the inhibitor doesn't stay, and on SiO₂ it is thinned by heat. On SiO₂ the inhibitor's own barrier is rough, as its top is no saddle. On SiO₂ heat removes a better-held molecule of the layer in very roughly 10^-2 s (C₃H₉OSi* + H* → C₃H₁₀OSi, +2.2 eV), but that uses up the acidic H, and so only thins it. What that leaves can differ from the calculated gap.", "without the inhibitor": "By r²SCAN+rVV10, on Cl-covered Cu the precursor is taken up by reacting (MoCl₅ → MoCl₄* + Cl* (one of its paths)), at under 10^-10 s⁻¹, or at about 10^-1 s⁻¹ if that product, which can fall back, is used up at once. On Cl-covered Cu part of that reaction's way has no calculated top, so the rate may be too high. On SiO₂ the precursor is taken up by reacting (O–H* + MoCl₅ → O–MoCl₄* + HCl), at about 10^2 s⁻¹. On SiO₂ that reaction may have an easier way than the one that is given, so the rate may be too low. Its calculated uptake is at least tenfold faster on SiO₂ by all 3 methods."}}}